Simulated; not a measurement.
{"formula": "WSe2", "space_group": "P6_3/mmc", "property": "point defect", "of": {"defect": "Al on W's site"}, "method": {"name": "DD-RSH-CAM supercell at one k-point, with the atoms relaxed from where r²SCAN+rVV10 left them after a search in PBEsol, and corrected for its size, with r²SCAN+rVV10's changes of energy in a larger supercell of 114 atoms", "program": "VASP 6.6.1, with our DFT code for the band gap and the permittivities, and pydefect 0.10.1 for the correction", "known_error": "This sort of defect wasn't checked systematically, but donors' levels deeper than 0.1 eV were 0.4 eV from measured ones on average, and anion vacancies' 0.2 eV; those tests had no larger supercell and no relaxation in the hybrid. This method failed a later check on impurities of many sorts, though it would have passed without the cases in Ge. It missed 6 of 24 measured levels, and we allowed at most a fifth. With each missed one put at a band edge, it was off by 19% of the gap on average, and a guess of mid-gap by 28%. That leaves out 82 more, which it hadn't settled or hadn't been run for. Of the 17 in hosts other than Ge it missed 3, and was off by 14%, against that guess's 25%."}, "notes": ["Charges from +1 to −1 were calculated, in a supercell of 54 atoms whose images lie 9.9 Å apart. There, at one mean-value k-point, away from Γ, VASP relaxed eleven defect structures with PBEsol, and then, with r²SCAN+rVV10, the best at each charge that the defect held. A relaxation stops, often at its first step in the second functional, once it is predicted to gain under 4 meV more in the first or 8 meV in the second, and that gain is counted. One that runs out of steps may have up to 50 meV left. The size correction (after Kumagai and Oba) uses a static permittivity of 6.4 to 14.6 by axis.", "No charge more negative than −1 was calculated, though it may reach one, so a level may be missing. This Al has three valence electrons fewer than the W that it replaces, so the defect could take electrons as far as a charge of −3, and may well have further acceptor levels. Each charge's spin was chosen at a k-point that splits degenerate levels, and in PBEsol unless another came close there, so a higher one may be the true one. Only the nearest neighbours are listed, so longer bonds may be left out.", "The remaining notes are on the crystal's structure and ground state.", "The gap in r²SCAN+rVV10 is typically 20 to 30% too narrow, by our tests."], "caution": "Some of these results are doubtful; see the notes after them.", "values": {"host_band_gap_eV": 1.52, "stable_charges": [0, -1], "further_charges_may_be_stable": true, "transition_levels": [{"charges": "0/-1", "above_valence_band_eV": 0.57, "below_conduction_band_eV": 0.95}], "capture_of_a_carrier": {"charge_before": 0, "captures": "electron", "zero_phonon_line_eV": 0.95, "relaxation_energy_eV": 0.06, "mean_phonon_energy_meV": null, "huang_rhys_factor": null, "classical_barrier_to_nonradiative_capture_eV": null, "emission_peak_if_radiative_eV": 0.89, "emission_width_at_300_K_eV": 0.13}}, "structure": {"cell": {"a": 3.3, "c": 13.149}, "sites": [["W", "2c", "1/3", "2/3", 0.25], ["Se", "4f", "1/3", "2/3", 0.6233]], "relaxed_in": "r²SCAN+rVV10", "starting_structure": "a measured one from the Crystallography Open Database"}, "ground_state": {"method": "r²SCAN+rVV10", "program": "our DFT code", "energy_above_hull_meV_per_atom": 0, "magnetic_order": "none"}, "notes_on_the_results": {"notes": ["VASP then relaxed the perfect cell and three of the defect's structures in DD-RSH-CAM, on the same lattice but without dispersion forces. The perfect cell's atoms moved by up to 0.02 Å, which gained 0.21 eV, and the defect's structures were given the same moves beforehand. The valence-band top is the perfect cell's highest level, moved by r²SCAN's step from its k-point to the true top. The gap of 1.52 eV is DD-RSH-CAM's by our DFT code on r²SCAN's structure, plus the 0.02 eV by which relaxing widened it at the cell's k-point. These values leave out spin–orbit coupling, which narrows the ground state's gap by 0.08 eV. DD-RSH-CAM's share of exact exchange falls from 100% at short range to 8% at long range, which is the inverse of the crystal's electronic permittivity, and is half way between at 0.4 Å. Where a band edge is made of d levels whose shell isn't full, DD-RSH-CAM's gap can be far too wide: by 1 to 3 eV in the monoxides from MnO to NiO (Liu et al., 2020, J. Phys.: Condens. Matter 32, 015502). In our tests it is 0.7 eV too wide in TiO₂, whose shell is empty, and in LiCoO₂, whose cobalt has no moment, it is 6.5 eV where HSE06 gives 4.2.", "With r²SCAN+rVV10, VASP also relaxed the states that are stable or nearly so in a larger supercell, of 114 atoms whose images lie 14.4 Å apart, and corrected them likewise. That changed their energies by +0.23 eV at +1, +0.06 eV at 0 and +0.08 eV at −1. DD-RSH-CAM wasn't run in that cell, and its energies at those charges are given the same changes.", "As the Fermi level rises through the gap, the defect's charge goes from 0 to −1. (0/−1) lies 0.57 eV above the valence-band top and 0.95 eV below the conduction-band bottom. No positive state was found to be stable in the gap (though the crossing (+1/0) lies only 0.25 eV inside the valence band).", "Counting from the valence-band top, the study from r²SCAN+rVV10's energies, in HSE06's gap of 1.5 eV, has (0/−1) at 0.54 eV. That puts (0/−1) 0.96 eV below HSE06's conduction-band bottom.", "At a charge of −1, with two unpaired electrons and 79% of the atoms' spin on five W, it has 6 Se at 2.51 Å, where W had 6 Se at 2.51 Å. At a charge of 0, with one unpaired electron and 78% of the atoms' spin on three W, it has 6 Se at 2.51 to 2.54 Å, where W had 6 Se at 2.51 Å.", "The defect's own relaxation in DD-RSH-CAM gained 0.01 eV at +1, 0.00 eV at 0 and 0.00 eV at −1.", "At a charge of 0 the defect can capture an electron from the conduction-band bottom, which frees 0.95 eV. The atoms then move, by 1.4 amu^½ Å in mass-weighted distance, and give 0.06 eV to phonons, so the emission peaks at 0.89 eV. They relax too little within the cell for the phonons' energy to be told from noise, but by a classical estimate the band is 0.13 eV wide at half its height at 300 K. As it came, that energy is 19 meV, for a Huang–Rhys factor of 3.4, which is only for information. The two states' parabolas cross 3.1 eV up, which is the classical barrier to capture without light. Any error in DD-RSH-CAM's gap passes into these energies. With so little relaxation the barrier can't be told from noise either. This hybrid's light wasn't checked against measurement.", "In r²SCAN another spin lay about as low at a charge of −1. The hybrid wasn't run with that spin, so such a charge may be more stable than it seems here.", "The functionals r²SCAN+rVV10, HSE06 and DD-RSH-CAM agree that this defect can turn negative (an acceptor level), and that it is stable at a charge of 0 and −1. A level counts here however deep it is, and needn't dope the crystal. Further charges may be stable in each. The one level that can be compared is (0/−1): r²SCAN+rVV10, HSE06 and DD-RSH-CAM put it 36%, 37% and 37% of the way up their gaps, and differ by 1% of the gap. These results aren't independent: each hybrid starts from r²SCAN+rVV10's structures and spins and tries no other charge, and r²SCAN+rVV10 takes HSE06's band edges.", "Across a series of dopants on W's site in this crystal, r²SCAN+rVV10, HSE06 and DD-RSH-CAM mostly agree on the trend of the levels that all three give as values. Among 15 dopants, 109 pairs of those levels have the same charges and lie at least 5% of the gap apart in some functional, and all three put 108 of these pairs in the same order. That leaves out any level that one of them doesn't settle, on which they may agree less. On whether a dopant can turn positive, negative, both or neither anywhere in the gap, they agree for 13 of the 15 whose stable charges all three give."]}, "run_times": {"this_property": ["Our DFT code, r²SCAN DFPT permittivity and Born charges with their ground state (6 atoms, 128 k-points, further k-points of its own for the field's response): 41 s on 4 vCPUs (Intel Xeon).", "Our DFT code, RPA@r²SCAN dielectric matrix at one q-point with its ground state (6 atoms, 9 k-points, 1,113 empty bands, 150 eV screening cutoff): 21 s on 16 vCPUs (Intel Xeon).", "Our DFT code, DD-RSH-CAM single point (6 atoms, 128 k-points): 33 s on 16 vCPUs (Intel Xeon).", "Our DFT code, DD-RSH-CAM's screened stand-in single point with band energies (6 atoms, 128 k-points, bands at 3 k-points): 23 s on 16 vCPUs (AMD EPYC).", "Our DFT code, r²SCAN single point, 2 runs (6 atoms): 4 s (363 k-points) and 6 s (98 k-points) on 4 vCPUs.", "Our DFT code, r²SCAN single point with band energies, 3 runs (6 atoms): from 4 s (98 k-points, bands at 27 k-points) to 15 s (243 k-points, bands at 4 k-points) on 4 vCPUs, summing to 28 s.", "Our DFT code, HSE06 single point with band energies (6 atoms, 128 k-points, bands at 3 k-points): 21 s on 16 vCPUs (AMD EPYC).", "Our DFT code, r²SCAN DFPT Γ-point phonons, permittivity and Born charges with their ground state (6 atoms, 128 k-points, further k-points of its own for the field's response): 44 s on 4 vCPUs (AMD EPYC 9R45).", "pydefect, finite-size charge corrections, 18 runs: 2 to 3 s each on 4 vCPUs (AMD EPYC), summing to 46 s.", "Its runs, timed or not, include those on the perfect crystal, and the semilocal search for the defect's structures."]}}